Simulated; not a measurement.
{"formula": "RbPaH2Cl8", "space_group": "P-1", "property": "spin–orbit splittings at the band edges", "method": {"name": "r²SCAN with spin–orbit coupling", "program": "dft", "known_error": "In our tests on 11 semiconductors with no atom heavier than tellurium, r²SCAN's split-off energies were typically 5% under the measured ones (in Carrier and Wei, arXiv:cond-mat/0403409), while its gaps are usually too narrow, and its spin splittings have had only one test against measurement (Sakano et al., arXiv:1205.3005)."}, "notes": ["The bands, and so the gap, were made self-consistent with spin–orbit coupling, with no atom moved.", "The crystal has an inversion, which with time reversal keeps every level twofold, so no band's spins are split.", "Coordinates of k are in the reciprocal axes of the conventional cell.", "The remaining notes are on the crystal's structure and ground state.", "Few compounds of Pa have been made, so a missing competing phase is likelier than usual.", "Where empty 5f levels set the gap, that in r²SCAN+rVV10 can be far narrower than a hybrid functional's, and we haven't tested it against measurement.", "With spin–orbit coupling a gap in r²SCAN+rVV10 is usually too narrow, so it needn't be nearer the real one than the gap without."], "caution": "The crystal's structure or ground state is in some doubt; see the notes after the results.", "values": {"r²SCAN_gap_without_the_coupling_eV": 2.93, "r²SCAN_gap_with_the_coupling_eV": 2.79, "valence_top_at": "near k = (0.42, −0.08, 0.5)", "conduction_bottom_at": "zone-boundary point k = (0, 0.5, 0.5)", "valence_spin_splitting_meV": 0, "valence_spin_splitting_coefficient_α_eV_Å": 0, "conduction_spin_splitting_meV": 0, "conduction_spin_splitting_coefficient_α_eV_Å": 0}, "structure": {"cell": {"a": 6.256, "b": 6.454, "c": 7.989, "alpha": 84.73, "beta": 78.42, "gamma": 80.05}, "sites": [["Rb", "1a", 0, 0, 0], ["Pa", "1f", 0.5, 0, 0.5], ["H", "2i", 0.3632, 0.4237, 0.1871], ["Cl", "2i", 0.2058, 0.4541, 0.0989], ["Cl", "2i", 0.1196, 0.2174, 0.5636], ["Cl", "2i", 0.43, 0.891, 0.218], ["Cl", "2i", 0.3472, 0.6838, 0.6725]], "relaxed_in": "r²SCAN+rVV10", "starting_structure": "a calculated one from the Alexandria database"}, "ground_state": {"method": "r²SCAN+rVV10", "program": "dft", "energy_above_hull_meV_per_atom": 9, "magnetic_order": "none"}, "notes_on_the_results": {"notes": ["Without the coupling, neither edge is a threefold level that lies clear of the other bands, so no split-off energy is given.", "The remaining notes are on the crystal's structure and ground state.", "The crystal's relaxation moved far from the starting structure.", "The crystal's strongest bonds, judged by their lengths, formed layers before its relaxation, and now form a three-dimensional network."]}, "run_times": {"this_property": ["r²SCAN single point (12 atoms, 36 k-points): 19 s on 4 vCPUs (Intel Xeon).", "r²SCAN single point (12 atoms, 120 k-points): 12 s on 16 vCPUs (Intel Xeon).", "r²SCAN single point with band energies, 2 runs (12 atoms, 36 k-points): 7 s (bands at 45 k-points) and 12 s (bands at 145 k-points) on 16 vCPUs (Intel Xeon).", "r²SCAN+SOC single point with band energies (12 atoms, 36 k-points, with a search for the band edges over many further k-points): 7 s on 16 vCPUs (AMD EPYC).", "Together these used 11 vCPU-minutes."]}}